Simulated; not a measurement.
{"formula": "CaBr2", "space_group": "Pnnm", "property": "an error bar on a formation energy", "method": {"name": "BEEF-vdW's ensemble, starting from the crystal as relaxed in r²SCAN+rVV10", "program": "VASP 6.6.1", "settings": {"compare": "elements"}, "run_in": "BEEF-vdW", "as_run": ["Energies in BEEF-vdW, by VASP. Each spread is one standard deviation over its ensemble of functionals, with the structures and densities held.", "The crystal was relaxed again in BEEF-vdW, and its volume grew by 8.7%."], "by_quantity": ["formation energy: BEEF-vdW, with its ensemble's spread"], "in_general": "The crystal, its elements and competing phases are relaxed in BEEF-vdW, which has an ensemble of variants (Wellendorff et al., 2012). All variants are GGAs with the same dispersion, so their spread misses shared errors. Of our 124 nonmagnetic compounds, 65% had a measured enthalpy within one spread. BEEF-vdW's formation enthalpies averaged 0.18 eV per atom too shallow for insulators, 0.12 for carbides, nitrides and borides, and about right for intermetallics. VASP gives the energies, their parts, forces and stresses, and ASE makes the ensemble's members from the parts. Our own scripts step the structures to their minima, take differences between phases, and work out the members' spread and shares."}, "notes": ["Energies in BEEF-vdW, by VASP. Each spread is one standard deviation over its ensemble of functionals, with the structures and densities held.", "It wasn't set against any competing phase."], "caution": "Some of these results are doubtful; see the notes after them.", "values": {"formation_energy_in_BEEF-vdW_in_eV_per_atom": "-2.123 (relaxed again to a volume 9% larger than its ground state's)", "spread_of_the_formation_energy_over_BEEF-vdW's_ensemble_in_eV_per_atom": "0.16 (relaxed again to a volume 9% larger than its ground state's)"}, "structure": {"cell": {"a": 6.497, "b": 6.896, "c": 4.299}, "sites": [["Ca", "2a", 0, 0, 0], ["Br", "4g", 0.2562, 0.3432, 0]], "relaxed_in": "r²SCAN+rVV10", "starting_structure": "a measured one from the Crystallography Open Database"}, "notes_on_the_results": {"notes": ["The crystal was relaxed again in BEEF-vdW, and its volume grew by 8.7%.", "Formation energy: −2.123 eV per atom, with a spread of 0.160, from fcc Ca (space group Fm-3m) and solid Br₂ (space group Cmce).", "In BEEF-vdW the crystal relaxed again to a volume 9% larger than its ground state's. So a difference from a value for the ground state's structure may be partly the structure's."], "on_the_method": {"uncertainty_of_the_calculation": {"formation energy": "0.16 eV per atom"}}}, "run_times": {"this_calculation": ["VASP, BEEF-vdW single point, 2 runs (6 atoms): 21 s (24 k-points, light settings) and 51 s (90 k-points) on 16 vCPUs (AMD EPYC).", "The learned potential PET-OMat, finite-difference Hessian to precondition DFT's relaxation (6 atoms): 9 s on 4 vCPUs (AMD EPYC).", "VASP, BEEF-vdW relaxation (6 atoms, 24 k-points, 4 steps): 69 s on 16 vCPUs (Intel Xeon).", "VASP, BEEF-vdW single point with its error ensemble, 3 runs: from 15 s (1 atom, 14×14×14 k-mesh) to 46 s (6 atoms, 90 k-points) on 16 vCPUs (AMD EPYC), summing to 91 s.", "Together these used 62 vCPU-minutes."]}}